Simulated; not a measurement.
{"formula": "Hf2Co4P3", "space_group": "P-62m", "property": "magnetic moments under pressure", "method": {"name": "r²SCAN, from cells of slightly less and more volume with the shape and atoms relaxed, at 0 K", "program": "dft", "known_error": "In our tests of r²SCAN on three strongly magnetic metals, the net moment's fall with pressure was within 12% of the measured one in two of them, but three times too small in YFe₂, and in 29 crystals whose d ln m/d ln V was 1 or more, another meta-GGA found no magnetic order in half, and typically differed by a factor of two in the rest."}, "notes": ["The values leave out spin–orbit coupling.", "The remaining notes are on the crystal's structure and ground state.", "r²SCAN can give a metal moments that are too large, or that the real one lacks, and can choose the wrong order."], "caution": "Some of these results are doubtful; see the notes after them.", "values": {"log_moment_slope_with_log_volume": 5.41, "hydrostatic_bulk_modulus_GPa": 225}, "structure": {"cell": {"a": 11.957, "c": 3.622}, "sites": [["Hf", "2c", "1/3", "2/3", 0], ["Hf", "3f", 0.4434, 0, 0], ["Hf", "3g", 0.8254, 0, 0.5], ["Co", "1a", 0, 0, 0], ["Co", "3g", 0.2781, 0, 0.5], ["Co", "6j", 0.1798, 0.3727, 0], ["Co", "6k", 0.127, 0.6439, 0.5], ["P", "3f", 0.1753, 0, 0], ["P", "3f", 0.6551, 0, 0], ["P", "6k", 0.1737, 0.482, 0.5]], "relaxed_in": "r²SCAN", "starting_structure": "a calculated one from the Materials Project"}, "ground_state": {"method": "r²SCAN", "program": "dft", "energy_above_hull_meV_per_atom": 0, "magnetic_order": "ferromagnetic", "kind_of_order_is_decided_in_this_method": false}, "notes_on_the_results": {"notes": ["With 2% less and more volume (steps of 0.02 in ln V), and the shape and atoms relaxed, in the same magnetic order, the pressure changes by +4.73 and −4.28 GPa, which is a bulk modulus of 225 GPa. Each 1% of volume changes a by 0.32% and c by 0.37%.", "The integral of the spin density's size, which is 0.12 μB per atom, changes by −8.94% when squeezed and by +12.69% when stretched, so d ln m/d ln V is 5.41. The net moment changes by −0.010 and +0.021 μB per formula unit.", "Its elastic constants didn't settle whether the structure is mechanically stable, and these results are for it with its symmetry kept.", "The remaining notes are on the crystal's structure and ground state.", "The magnetic order is undecided, since the lowest states are too close to rank with confidence."]}, "run_times": {"this_property": ["r²SCAN relaxation in a fixed cell, 5 runs (36 atoms, 350 k-points, spin-polarised): from 98 s (1 step) to 5.3 min (5 steps) on 16 vCPUs (AMD EPYC), summing to 19 min."]}}